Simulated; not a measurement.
{"formula": "ScNi2RhB", "space_group": "P4/mmm", "property": "relaxed structure and formation energy", "method": {"name": "r²SCAN", "program": "dft", "known_error": "On magnetic metals in our tests, it missed measured formation enthalpies by 0.08 eV per atom and volumes by 2% on average. Its competing phases and elements may have used any of our builds. Put on one zero, their energies agreed within 0.13 meV per atom in nine of ten, but about one magnetic run in fifty ended in another state."}, "notes": ["A learned potential took the relaxation's first steps, and DFT finished it. No distortion of lower symmetry was looked for, except any that an order of spins or orbitals brings, so the crystal may be unstable against one.", "The hull is built from a list of measured and predicted phases of these elements, in the same method. Most of those were relaxed by a learned potential and then loosely by DFT, which in a few left the potential's cell as it was.", "In our tests the cohesive energies of 22 transition metals missed by 0.4 eV per atom on average, and a compound carries its elements' errors in proportion.", "The states at the Fermi level are averaged over about 0.1 eV.", "Our list of phases has no other structure of this formula, so none was compared."], "caution": "Some of these results are doubtful; see the notes after them.", "structure": {"cell": {"a": 3.9, "c": 4.068}, "sites": [["Sc", "1a", 0, 0, 0], ["Ni", "2e", 0, 0.5, 0.5], ["Rh", "1c", 0.5, 0.5, 0], ["B", "1d", 0.5, 0.5, 0.5]], "relaxed_in": "r²SCAN", "before_relaxation": {"source": "a calculated one from the Alexandria database", "space_group": "P4/mmm", "cell": {"a": 3.932, "c": 4.111}, "sites": [["Sc", "1a", 0, 0, 0], ["Ni", "2e", 0, 0.5, 0.5], ["Rh", "1c", 0.5, 0.5, 0], ["B", "1d", 0.5, 0.5, 0.5]]}}, "values": {"formation_energy_eV_per_atom": -0.556, "energy_above_hull_meV_per_atom": 97, "cohesive_energy_eV_per_atom": 5.55, "band_gap_eV": 0.0, "states_at_fermi_level_per_eV_per_atom": 0.65, "unenhanced_sommerfeld_coefficient_mJ_per_K2_per_mol_of_atoms": 1.53, "density_g_per_cm3": 7.41, "volume_Å3_per_atom": 12.38, "magnetic_order": "antiferromagnetic", "kind_of_order_is_decided_in_this_method": false, "net_moment_μB_per_formula_unit": 0.0, "dimensions_of_bonding": 3, "is_polar": false, "nearest_neighbours_Å": {"Ni–B": 1.95, "Rh–B": 2.03, "Sc–Rh": 2.76}, "neighbours": {"Sc": "4 Rh at 2.76 Å and 8 Ni at 2.82 Å [cuboctahedron]", "Ni": "2 B at 1.95 Å (180° apart), 4 Ni at 2.76 Å, 4 Sc at 2.82 Å and 4 Rh at 2.82 Å", "Rh": "2 B at 2.03 Å (180° apart), 4 Sc at 2.76 Å and 8 Ni at 2.82 Å", "B": "4 Ni at 1.95 Å and 2 Rh at 2.03 Å [BNi₄Rh₂ octahedron]"}, "shortest_distances_of_other_pairs_Å": {"Sc–Sc": 3.9, "Rh–Rh": 3.9}, "lowest_mixture_of_other_formulas": [{"formula": "Sc3Ni20B6", "space_group": "Fm-3m", "share_of_atoms": 0.58, "formation_energy_eV_per_atom": -0.429, "structure_is_from": "the Materials Project"}, {"formula": "Sc3Rh5B2", "space_group": "P4/mbm", "share_of_atoms": 0.333, "formation_energy_eV_per_atom": -0.943, "structure_is_from": "the Materials Project"}, {"formula": "ScRh", "space_group": "Pm-3m", "share_of_atoms": 0.067, "formation_energy_eV_per_atom": -1.075, "structure_is_from": "the Materials Project"}, {"formula": "ScB2", "space_group": "P6/mmm", "share_of_atoms": 0.02, "formation_energy_eV_per_atom": -0.903, "structure_is_from": "the Materials Project"}], "energy_above_that_mixture_meV_per_atom": 97}, "notes_on_the_results": {"notes": ["The formation energy is relative to hcp Sc (ferromagnetic in r²SCAN, unlike the real metal; the moments lower that metal by about 40 meV per Sc atom), ferromagnetic fcc Ni, fcc Rh and α-rhombohedral B.", "The magnetic order is undecided, since the lowest states are too close to rank with confidence. DFT often gives a metal weak moments that the real one lacks, so this one's may not be real."]}, "run_times": {"relaxation_and_ground_state": ["The learned potential PET-OMat, first guess at the structure, which DFT may not use (5 atoms): 9 s on 4 vCPUs (AMD EPYC).", "r²SCAN single point, 17 runs: from 5 s (5 atoms, 128 k-points, spin-polarised) to 22 s (10 atoms, 294 k-points, spin-polarised, light settings) on 4 vCPUs, summing to 3.5 min.", "r²SCAN relaxation (5 atoms, 588 k-points, 5 steps): 9 s on 4 vCPUs (Intel Xeon).", "r²SCAN relaxation (5 atoms, 1,400 k-points, spin-polarised, 4 steps): 13 s on 16 vCPUs (AMD EPYC).", "r²SCAN single point with band energies (5 atoms, 1,400 k-points, bands at 530 k-points, spin-polarised): 9 s on 16 vCPUs (AMD EPYC).", "Together these used 21 vCPU-minutes."]}}